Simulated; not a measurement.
{"fragment": "Ti(cyclo[CCHCHCHCHCH])(C6H6)", "formula": "TiC12H11", "abbreviations": {"C6H6": "benzene, C6H6"}, "face": "TiN(100)", "about": "Part of a network of reactions for the thermal atomic layer deposition of TiN on itself. The slab was cut from the crystal at rev-vdW-DF2's lattice (a = 4.230 Å), and is 6.4 Å thick, with its lowest 50% of atoms held and N and Ti outermost. In rev-vdW-DF2 it had the lowest surface energy of 6 endings with the film's own formula, of 6 low-index faces that aren't polar, each in its smallest cell. In rev-vdW-DF2's tests of this slab with Cl, CO and an adatom, a finer k-mesh than the energies' moved an energy of adsorption by up to 0.03 eV (1.4%), a wider cell (where the site was the same) by 0.010 eV (0.5%), and more held layers by 0.12 eV (6.2%), where the percentages are of those energies' mean size. Its low work function can bring the program's warning of density in the vacuum, but 7.5 Å more vacuum moved the energies of NH₃, NH₂ and Br by under 0.001 eV (0.1% of their binding). Vibrations are taken on a rigid slab, so by the reduced mass the stretch of a bond to one of its N, other than H's, can be a quarter or more too low.", "method": "Plane-wave PAW DFT. rev-vdW-DF2 made the structures and vibrations, from starts that learned potentials proposed, and r²SCAN+rVV10, optB88-vdW and RPBE are single points on those structures. optB88-vdW is close kin to rev-vdW-DF2, so their agreement shows little, and RPBE has no dispersion, so it binds large fragments too weakly. A star marks what is adsorbed. Each fragment is alone in its cell on a clean face, where a film that grows is crowded and rough. Energies are electronic, with no zero-point energy unless they say so. The slab is Ti60N60, with its lowest 60 atoms held, in a cell of 1.34 nm² by 27.5 Å, with a dipole correction. Its k-mesh is 2×2 shifted for structures and 2×2 shifted for energies, which are extrapolated from a Gaussian smearing of 0.2 eV. Each energy had a search for lower electronic states. rev-vdW-DF2's also tested for a magnet, and the other methods have spin only where it found one. Free molecules and solids were relaxed in rev-vdW-DF2 too, in cells and meshes of their own, and each method has one cutoff for them and the slab. Atoms count as bonded within 1.22 times the sum of their covalent radii plus 0.1 Å, and hollows of different stacking aren't told apart. Wavenumbers are with the slab held still, so by the reduced mass the stretch of a bond to one of its atoms is too low, by up to about half where that atom is much the lighter.", "search": "The learned potential PET-MAD relaxed 112 starts, which were made by docking it at random sites. It then tried 96 changes to the lowest. Another learned potential relaxed 144 more starts. DFT relaxed 3 of the proposed structures.", "known_errors": ["Against 9 binding energies of H, O and small molecules on Ru, Rh and Ir, derived from measurements, the mean absolute error was 0.33 eV (29% of the mean size) in rev-vdW-DF2, 0.49 (43%) in r²SCAN+rVV10, 0.33 (29%) in optB88-vdW and 0.29 (25%) in RPBE. In rev-vdW-DF2, all of them were too strong. RPBE's error is mostly that of NH₃ and two alkanes, which it binds too weakly or not at all. In rev-vdW-DF2, 7 differences between them of over 0.2 eV (0.61 on average) were 25% off, and 100% had the right sign. So rev-vdW-DF2 missed our pass mark (0.2 eV and 25%, with differences under 50% off and 85% right in sign). Trends between faces are barely tested. No measured case had a halogen, a precursor or a large ligand, or was on Mo or a compound.", "In all 26 whole reactions that were checked against tabulated enthalpies (of metal halides, carbonyls and RuO₄), all four methods put the way from the gaseous precursor to the film too far uphill, by a mean 1.6 to 1.9 eV a molecule (47% to 57% of the mean size). Their spread doesn't show this error, and how it's shared among the steps is unknown.", "A random 75 early fragments were searched again, about three times as hard and from another seed. In rev-vdW-DF2 that found a state over 0.1 eV lower (3% of a mean formation energy) in 6 of them, by at most 0.8 eV. The larger ones among them had had about 50 to 65 starts on PET-MAD, where later ones have 112."], "first_starts_that_became_something_else_on_PET-MAD": {"Ti(cyclo[CCH(CHCH)CHCH])(C6H6)*": 1}, "formation_energy_eV": {"reaction": "Ti(solid) + 12 CH4(g) → Ti(cyclo[CCHCHCHCHCH])(C6H6)* + 18.5 H2(g)", "rev-vdW-DF2": 11.47, "r²SCAN+rVV10": 12.94, "optB88-vdW": 11.09, "RPBE": 15.24, "range": "4.15 eV, 33% of their mean size (1.85 eV without RPBE)", "signs": "agree"}, "in_rev-vdW-DF2": {"bonded": "Ti to 1 N and 4 Ti; C to 1 Ti", "bonds_to_the_slab_Å": {"Ti1–N(s)": [2.01], "Ti1–Ti(s)": [2.87, 2.96, 3.11, 3.14], "C14–Ti(s)": [2.41]}, "own_bonds_Å": {"Ti1–C2": 2.27, "Ti1–C4": 2.37, "C2–C4": 1.42, "Ti1–C6": 2.34, "C4–C6": 1.41, "Ti1–C8": 2.23, "C6–C8": 1.46, "Ti1–C10": 2.35, "C8–C10": 1.43, "Ti1–C12": 2.34, "C2–C12": 1.44, "C10–C12": 1.4, "Ti1–C14": 2.21, "C14–C15": 1.43, "C15–C17": 1.4, "C17–C19": 1.4, "C19–C21": 1.4, "C14–C23": 1.42, "C21–C23": 1.4}, "bader_charge_e": -0.13, "bader_charges_e": {"Ti1": 1.34, "C2": -0.18, "C4": -0.12, "C6": -0.23, "C8": -0.22, "C10": -0.11, "C12": -0.1, "C14": -0.47, "C15": -0.07, "C17": -0.05, "C19": -0.05, "C21": -0.06, "C23": -0.07}, "work_function_eV": {"clean": 3.18, "with_it": 3.27}, "d_band_centre_of_the_bonded_atoms_when_clean_eV": 0.79, "largest_move_of_a_slab_atom_Å": 0.12, "wavenumbers_cm-1": "49 53 65 71 84 107 119 137 163 172 219 236 310 334 364 369 393 405 454 584 585 592 605 613 690 707 717 746 769 798 827 857 880 895 925 942 953 960 963 982 991 1002 1026 1041 1073 1108 1129 1139 1163 1255 1292 1309 1326 1389 1392 1399 1425 1433 1464 1516 1527 3021 3031 3043 3054 3060 3075 3078 3081 3099 3103 3117", "poses_and_their_eV_above_it_on_the_structures_mesh": [["Ti to 1 N and 4 Ti; C to 1 Ti", 0.0], ["C to 1 Ti", 0.75]], "structure_Å": "Ti1 0.00 0.00 2.01; C2 -1.23 -0.67 3.79; H3 -1.52 -1.68 4.09; C4 -2.12 0.14 3.04; H5 -3.08 -0.27 2.72; C6 -1.75 1.43 2.63; H7 -2.48 2.07 2.11; C8 -0.43 1.96 2.97; H9 -0.20 3.00 2.73; C10 0.30 1.25 3.97; H11 1.25 1.67 4.33; C12 -0.06 -0.05 4.35; H13 0.59 -0.62 5.01; C14 1.80 -1.23 2.34; C15 3.06 -0.61 2.60; H16 3.14 0.47 2.50; C17 4.20 -1.33 2.97; H18 5.15 -0.81 3.15; C19 4.14 -2.72 3.10; H20 5.03 -3.29 3.38; C21 2.91 -3.37 2.94; H22 2.83 -4.45 3.11; C23 1.78 -2.64 2.57; H24 0.83 -3.17 2.47; Ti(s) 0.88 1.90 -0.08; Ti(s) 1.65 -1.11 -0.06; Ti(s) -2.06 1.13 -0.07; Ti(s) -1.35 -1.85 -0.10; N(s) -0.20 0.01 0.01"}, "run_times": ["a search for a fragment's poses with the learned potential PET-MAD (144 atoms): 1,210 s on 16 vCPUs (Intel Xeon).", "relaxations with a learned potential, and not DFT (144 atoms): 40 s on one shared H100.", "rev-vdW-DF2 relaxation of a slab, 4 runs (120 to 144 atoms): 53 to 2,441 s each on 16 vCPUs (AMD EPYC, Intel Xeon).", "rev-vdW-DF2 single point on a slab, with a search for lower electronic states, 3 runs (120 to 144 atoms): 42 to 694 s each on 16 vCPUs (AMD EPYC, Intel Xeon).", "r²SCAN+rVV10 single point on a slab, with a search for lower electronic states, 2 runs (120 to 144 atoms): 249 to 413 s each on 16 vCPUs (AMD EPYC, Intel Xeon).", "optB88-vdW single point on a slab, with a search for lower electronic states, 2 runs (120 to 144 atoms): 58 to 68 s each on 16 vCPUs (AMD EPYC).", "RPBE single point on a slab, with a search for lower electronic states, 2 runs (120 to 144 atoms): 37 to 42 s each on 16 vCPUs (AMD EPYC).", "rev-vdW-DF2 force constants of an adsorbate by finite differences in the DFT code, 4 runs (144 atoms): 1,222 to 3,062 s each on 16 vCPUs (AMD EPYC, Intel Xeon)."]}